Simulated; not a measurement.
{"formula": "YMoN3", "space_group": "C2/c", "property": "electric field gradients and quadrupole couplings", "method": {"name": "r²SCAN", "program": "dft", "known_error": "In our tests on 74 crystals, 83 quadrupole couplings of various elements lay typically 10% from the measured ones, and within 25% four times in five, though small ones can be far off."}, "notes": ["The gradients are for atoms at rest. Vzz is the tensor's principal value of largest size. A coupling is the size of eQVzz/h, for the isotope's tabulated quadrupole moment Q (Stone, IAEA, INDC(NDS)-0833, 2021). A site's number counts its element's sites in the structure's order.", "The remaining notes are on the crystal's structure and ground state.", "The gap in r²SCAN is typically 20 to 30% too narrow, by our tests."], "caution": "Some of these results are doubtful; see the notes after them.", "structure": {"cell": {"a": 10.925, "b": 9.395, "c": 6.199, "beta": 110.72}, "sites": [["Y", "4e", 0, 0.0871, 0.25], ["Y", "4e", 0, 0.698, 0.25], ["Mo", "8f", 0.2097, 0.4078, 0.2359], ["N", "8f", 0.1107, 0.1117, 0.6523], ["N", "8f", 0.1344, 0.2414, 0.1515], ["N", "8f", 0.1417, 0.495, 0.4532]], "relaxed_in": "r²SCAN", "starting_structure": "a calculated one from the Materials Project"}, "values": {"sites": {"Y1": {"Vzz_1e21_V_per_m2": -6.47, "asymmetry": 0.82}, "Y2": {"Vzz_1e21_V_per_m2": 11.6, "asymmetry": 0.47}, "Mo": {"Vzz_1e21_V_per_m2": 6.87, "asymmetry": 0.63, "isotope": "95Mo", "quadrupole_coupling_size_MHz": 3.65, "highest_NQR_line_MHz": 1.03}, "N1": {"Vzz_1e21_V_per_m2": 1.34, "asymmetry": 0.76, "Vzz_axis": "at 88° to its shortest bond (to Mo)", "isotope": "14N", "quadrupole_coupling_size_MHz": 0.661, "highest_NQR_line_MHz": 0.621}, "N2": {"Vzz_1e21_V_per_m2": -2.4, "asymmetry": 0.42, "Vzz_axis": "towards a neighbouring Mo", "isotope": "14N", "quadrupole_coupling_size_MHz": 1.19, "highest_NQR_line_MHz": 1.02}, "N3": {"Vzz_1e21_V_per_m2": 0.77, "asymmetry": 0.04, "Vzz_axis": "at 81° to its shortest bond (to Mo)", "isotope": "14N", "quadrupole_coupling_size_MHz": 0.38, "highest_NQR_line_MHz": 0.289}}}, "ground_state": {"method": "r²SCAN", "program": "dft", "energy_above_hull_meV_per_atom": 0, "magnetic_order": "none"}, "notes_on_the_results": {"notes": ["By Löwdin's projections, N1's p orbital along the axis of Vzz holds 1.39 electrons, and the two across it 1.40 each on average; N2's p orbital along the axis of Vzz holds 1.35 electrons, and the two across it 1.34 each on average; N3's p orbital along the axis of Vzz holds 1.41 electrons, and the two across it 1.38 each on average. These counts move charge from anions to cations, so they compare only between sites with like neighbours, and to about 0.03 electron. So small an imbalance says little about the gradient.", "Where the asymmetry is near 1, Vzz's sign and axis say little."]}, "run_times": {"this_property": ["r²SCAN single point with electric field gradients (20 atoms, 120 k-points): 6 s on 16 vCPUs (AMD EPYC).", "r²SCAN single point (20 atoms, 120 k-points): 8 s on 16 vCPUs (AMD EPYC).", "Together these used 3.7 vCPU-minutes."]}}